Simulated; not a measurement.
{"formula": "Rh2Pd3Pt2", "space_group": "C2/m", "property": "magnetic ordering temperature, exchange couplings and magnons", "method": {"name": "r²SCAN linear response, with a classical Monte Carlo", "program": "The DFT code and UppASD 6.0.2"}, "notes": ["The spins are turned slightly, with all the electrons free to relax, and the energy is mapped on E = −Σ J e·e over pairs of unit vectors, so a positive J favours parallel spins.", "The Curie–Weiss temperature is much rougher than an ordering temperature, and can have the wrong sign where couplings compete.", "A coupling's neighbours are the number of such pairs that an atom of its first site has, on average.", "An element's sites are numbered as they come in the structure.", "The values leave out spin–orbit coupling.", "The remaining notes are on the crystal's structure and ground state.", "The magnetic orders were compared without spin–orbit coupling, which is strong on Rh, and can change which is lowest.", "r²SCAN can give a metal moments that are too large, or that the real one lacks, and can choose the wrong order."], "caution": "Some of these results are doubtful; see the notes after them.", "values": {"curie_temperature_K": 600, "mean_field_temperature_K": 863, "curie_weiss_temperature_K": 718, "model_keeps_the_order": true, "magnon_bandwidth_meV": 1030, "mean_spins_with_what_they_induce_μB": {"Rh": 1.23, "Pd1": 0.4, "Pd2": 0.42, "Pt": 0.5}, "chief_couplings": [{"pair": "Rh–Rh", "distance_Å": 2.7, "neighbours": 1, "J_meV": 35.0}, {"pair": "Rh–Pt", "distance_Å": 2.74, "neighbours": 5, "J_meV": 27.6}, {"pair": "Pd1–Pt", "distance_Å": 2.74, "neighbours": 2, "J_meV": 16.5}, {"pair": "Pt–Pt", "distance_Å": 2.74, "neighbours": 1, "J_meV": 8.1}, {"pair": "Pt–Pt", "distance_Å": 2.78, "neighbours": 2, "J_meV": 8.8}, {"pair": "Pd2–Pt", "distance_Å": 2.75, "neighbours": 2, "J_meV": 11.0}, {"pair": "Pd1–Pd2", "distance_Å": 2.75, "neighbours": 2, "J_meV": 7.1}, {"pair": "Pd1–Pd2", "distance_Å": 2.75, "neighbours": 4, "J_meV": 5.3}, {"pair": "Rh–Pd2", "distance_Å": 2.76, "neighbours": 2, "J_meV": 20.6}, {"pair": "Rh–Pd2", "distance_Å": 2.79, "neighbours": 2, "J_meV": 19.4}, {"pair": "Rh–Pd1", "distance_Å": 2.79, "neighbours": 2, "J_meV": 17.9}]}, "structure": {"cell": {"a": 8.71, "b": 3.894, "c": 6.188, "beta": 98.33}, "sites": [["Rh", "4i", 0.4273, 0, 0.2919], ["Pd", "2a", 0, 0, 0], ["Pd", "4i", 0.2861, 0, 0.8569], ["Pt", "4i", 0.1408, 0, 0.4256]], "relaxed_in": "r²SCAN", "starting_structure": "a calculated one from the Alexandria database"}, "ground_state": {"method": "r²SCAN", "program": "dft", "energy_above_hull_meV_per_atom": 36, "magnetic_order": "ferromagnetic"}, "notes_on_the_results": {"notes": ["In this calculation it is a metal.", "All of one atom's couplings add up to: Rh +289, Pd1 +157, Pd2 +170, Pt +212 meV. The model fades them out between 12 and 24 Å, and each sum is of the faded ones, though the chief couplings are given whole.", "In the model this order is stable against every small turn, so no spiral, canting or other order lies lower.", "Pairs with the small moments of Pd1, Pd2 and Pt carry 86% of the couplings. Such moments change their size as they turn, which the model leaves out, so the temperatures are rough.", "The magnons are from linear spin-wave theory without anisotropy, and the stiffness D of ħω = Dq² is 229 meV Å², the geometric mean of three principal values that run from 98 to 390. That is an exchange stiffness A of 4.2 pJ/m. But the long waves depend too much on distant couplings for that to be given as a value. The higher magnons would be broadened by the electrons' spin flips.", "The response is on a k-mesh of 864 points, with a smearing of 0.1 eV.", "A metal's distant couplings converge slowly. In our test on 142 metals of up to 16 atoms, by the force theorem, a k-mesh 1.5 times as fine, with the couplings faded out by 36 Å, changed the mean-field temperature by a median 1%. It changed those stiffnesses and magnon speeds that we would give as values by a median 3%, and one in ten by over 14%, and it reversed the order's stability against small turns in 9 of the metals."]}, "run_times": {"this_property": ["r²SCAN single point (7 atoms, 162 k-points, spin-polarised, light settings): 18 s on 4 vCPUs (Intel Xeon).", "r²SCAN single point with exchange couplings (7 atoms, 864 k-points, spin-polarised): 22 min on 16 vCPUs (Intel Xeon).", "UppASD, classical Heisenberg Monte Carlo temperature scan with the model's ground state and spin waves (7 spins and 13,782 couplings per cell, supercells of some thousands of spins): 12 min on 4 vCPUs (AMD EPYC).", "Together these used 6.8 vCPU-hours."]}}